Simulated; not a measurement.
{"formula": "Tl2Cu2TiS4", "space_group": "P4_2/mcm", "property": "electric field gradients and quadrupole couplings", "method": {"name": "r²SCAN", "program": "dft", "known_error": "In our tests on 74 crystals, 83 quadrupole couplings of various elements lay typically 10% from the measured ones, and within 25% four times in five, though small ones can be far off."}, "notes": ["The gradients are for atoms at rest. Vzz is the tensor's principal value of largest size. A coupling is the size of eQVzz/h, for the isotope's tabulated quadrupole moment Q (Stone, IAEA, INDC(NDS)-0833, 2021).", "Spin–orbit coupling is left out, which can move the gradients at and beside Tl. In our tests it moved some heavy elements' by next to nothing, and Bi's in Bi₂Se₃ by over half.", "We haven't compared a gradient at Tl with measurement, so the known error doesn't cover it.", "The remaining notes are on the crystal's structure and ground state.", "r²SCAN puts Cu's and Ag's filled d levels too high, so such a compound's gap is typically 0.6 to 1.1 eV too narrow, and can close.", "With spin–orbit coupling a gap in r²SCAN is usually too narrow, so it needn't be nearer the real one than the gap without."], "structure": {"cell": {"a": 5.533, "c": 13.04}, "sites": [["Tl", "4i", 0.2486, 0.2486, 0], ["Cu", "4e", 0, 0.5, 0.25], ["Ti", "2b", 0, 0, 0.25], ["S", "8o", 0.2401, 0.2401, 0.3479]], "relaxed_in": "r²SCAN", "starting_structure": "a guess, made by putting other elements into another crystal's structure, and relaxing or resizing it with learned potentials"}, "values": {"sites": {"Tl": {"Vzz_1e21_V_per_m2": 2.36, "asymmetry": 0.23}, "Cu": {"Vzz_1e21_V_per_m2": 1.6, "asymmetry": 0.6, "Vzz_axis": "along c", "isotope": "63Cu", "quadrupole_coupling_size_MHz": 8.54, "highest_NQR_line_MHz": 4.52}, "Ti": {"Vzz_1e21_V_per_m2": 1.63, "asymmetry": 0.0, "isotope": "49Ti", "quadrupole_coupling_size_MHz": 9.72, "highest_NQR_line_MHz": 2.08}, "S": {"Vzz_1e21_V_per_m2": 5.1, "asymmetry": 0.6, "isotope": "33S", "quadrupole_coupling_size_MHz": 8.56, "highest_NQR_line_MHz": 4.53}}}, "ground_state": {"method": "r²SCAN", "program": "dft", "energy_above_hull_meV_per_atom": 0, "magnetic_order": "none"}, "notes_on_the_results": {"notes": ["By Löwdin's projections, Cu's d orbitals hold 9.73 electrons, and dxy + dx²−y² − (dxz + dyz)/2 − dz² is −0.02, with z along the axis of Vzz. These counts move charge from anions to cations, so they compare only between sites with like neighbours, and to about 0.03 electron. A positive imbalance makes Vzz more positive, but uneven p orbitals, which aren't counted, often outweigh it."]}, "run_times": {"this_property": ["r²SCAN single point with electric field gradients (18 atoms, 100 k-points): 13 s on 4 vCPUs (AMD EPYC).", "r²SCAN single point (18 atoms, 100 k-points): 16 s on 4 vCPUs (AMD EPYC).", "Together these used 1.9 vCPU-minutes."]}}